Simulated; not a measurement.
{"series": "A free film of tetragonal (P4₂/nmc) ZrO2 with (110) faces, 8 layers of cations thick, at its crystal's own lattice, with both faces ended alike", "what_changes": "the ending", "about": "These values are gathered from the members' own records, and the series may have further members that aren't given here. A pair of members is compared in the methods that have both. The methods disagree on it if two put it in opposite orders, each by more than any stated margin, and it's otherwise too close to tell if one is within that margin. Signs are counted likewise. A percentage is null where the mean size is within the margin. Agreement between methods doesn't show that they're right.", "quantities": [{"quantity": "the film's gap, in eV", "methods_and_checks": [{"for": ["bare"], "about": "Single points, in VASP unless another code is named, on r²SCAN+rVV10 structures that the learned potential PET-MAD searched, at 0 K with static nuclei. One-shot HSE06 is HSE06's energy and levels on r²SCAN+rVV10's orbitals, without self-consistency. The crystals' ionisation energies in HSE06, one-shot or self-consistent, against 9 from photoemission on oxides and GaN: 7% off on average (our mark is 10%), and 3 are too large in size; the changes between them are 71% off (mark 50%), and 24 of 27 go the right way. This missed our marks. A search with twice the effort, from another seed, found a lower form, by over 0.02 J/m², in 0 of 40 bare films that keep their phase. The largest gain was 0.00 J/m², or 0% of their mean surface energy. The records give the forms so found, but a film with no such start may have missed as much. One-shot gaps are wider than self-consistent ones by 10% in TiO2, 32% in CeO2, and within 5% of them in our other compounds that had both."}, {"for": ["2 × (H2O taken up) on each face"], "about": "Single points, in VASP unless another code is named, on r²SCAN+rVV10 structures that the learned potential PET-MAD searched, at 0 K with static nuclei. One-shot HSE06 is HSE06's energy and levels on r²SCAN+rVV10's orbitals, without self-consistency. The crystals' ionisation energies in HSE06, one-shot or self-consistent, against 9 from photoemission on oxides and GaN: 7% off on average (our mark is 10%), and 3 are too large in size; the changes between them are 71% off (mark 50%), and 24 of 27 go the right way. This missed our marks. A search with twice the effort, from another seed, found a lower form, by over 0.02 J/m², in 3 of 34 films with an ending or moved ions that keep their phase. The largest gain was 0.09 J/m², or 8% of their mean surface energy. The records give the forms so found, but a film with no such start may have missed as much. With hydrogen on the faces, the levels depend on which of several nearly tied arrangements is lowest. In 33 of our first 94 watered films with several forms, those within 0.1 eV of each other differed by over 0.5 eV in the vacuum's step, and by up to 1.9 eV, or 30% of an ionisation energy. One-shot gaps are wider than self-consistent ones by 10% in TiO2, 32% in CeO2, and within 5% of them in our other compounds that had both."}, {"for": ["2 × (O replaced by 2 F) on each face"], "about": "Single points, in VASP unless another code is named, on r²SCAN+rVV10 structures that the learned potential PET-MAD searched, at 0 K with static nuclei. One-shot HSE06 is HSE06's energy and levels on r²SCAN+rVV10's orbitals, without self-consistency. The crystals' ionisation energies in HSE06, one-shot or self-consistent, against 9 from photoemission on oxides and GaN: 7% off on average (our mark is 10%), and 3 are too large in size; the changes between them are 71% off (mark 50%), and 24 of 27 go the right way. This missed our marks. A search with twice the effort, from another seed, found a lower form, by over 0.02 J/m², in 3 of 34 films with an ending or moved ions that keep their phase. The largest gain was 0.09 J/m², or 8% of their mean surface energy. The records give the forms so found, but a film with no such start may have missed as much. One-shot gaps are wider than self-consistent ones by 10% in TiO2, 32% in CeO2, and within 5% of them in our other compounds that had both."}], "members": [{"member": "bare", "note": "A film that we count as having left this phase is 0.48 J/m² lower in r²SCAN+rVV10. Any faces with which it leaves its phase are passed over, so its faces needn't be those that it has at other thicknesses.", "r²SCAN+rVV10": 3.68, "one-shot HSE06": 4.9, "HSE06": 4.77}, {"member": "2 × (H2O taken up) on each face", "note": "The bare film that its change counts from is only metastable, 0.48 J/m² over one that has left the phase, in r²SCAN+rVV10.", "r²SCAN+rVV10": 4.6, "one-shot HSE06": 5.85, "HSE06": 5.74}, {"member": "2 × (O replaced by 2 F) on each face", "note": "A film that we count as having left this phase is 0.16 J/m² lower in r²SCAN+rVV10. Any faces with which it leaves its phase are passed over, so its faces needn't be those that it has at other thicknesses. The bare film that its change counts from is only metastable, 0.48 J/m² over one that has left the phase, in r²SCAN+rVV10.", "r²SCAN+rVV10": 4.46, "one-shot HSE06": 5.71, "HSE06": 5.6}], "agreement": {"margin": 0.05, "all methods": {"on_each_member's_sign": {"agree": 3, "disagree": 0}, "on_each_pair's_order": {"agree": 3, "disagree": 0}}, "one-shot HSE06 against r²SCAN+rVV10": {"on_each_member's_sign": {"agree": 3, "disagree": 0}, "on_each_pair's_order": {"agree": 3, "disagree": 0}, "mean_difference": 1.24, "mean_absolute_difference_as_percent_of_the_mean_size": 29.2, "mean_absolute_difference_in_changes_between_members_as_percent_of_their_mean_size": 3.3}, "HSE06 against r²SCAN+rVV10": {"on_each_member's_sign": {"agree": 3, "disagree": 0}, "on_each_pair's_order": {"agree": 3, "disagree": 0}, "mean_difference": 1.12, "mean_absolute_difference_as_percent_of_the_mean_size": 26.5, "mean_absolute_difference_in_changes_between_members_as_percent_of_their_mean_size": 5.4}}}, {"quantity": "the crystal's ionisation energy through the film's faces, as their mean, in eV", "methods_and_checks": [{"for": ["bare"], "about": "Single points, in VASP unless another code is named, on r²SCAN+rVV10 structures that the learned potential PET-MAD searched, at 0 K with static nuclei. One-shot HSE06 is HSE06's energy and levels on r²SCAN+rVV10's orbitals, without self-consistency. The crystals' ionisation energies in HSE06, one-shot or self-consistent, against 9 from photoemission on oxides and GaN: 7% off on average (our mark is 10%), and 3 are too large in size; the changes between them are 71% off (mark 50%), and 24 of 27 go the right way. This missed our marks. A search with twice the effort, from another seed, found a lower form, by over 0.02 J/m², in 0 of 40 bare films that keep their phase. The largest gain was 0.00 J/m², or 0% of their mean surface energy. The records give the forms so found, but a film with no such start may have missed as much. One-shot gaps are wider than self-consistent ones by 10% in TiO2, 32% in CeO2, and within 5% of them in our other compounds that had both."}, {"for": ["2 × (H2O taken up) on each face"], "about": "Single points, in VASP unless another code is named, on r²SCAN+rVV10 structures that the learned potential PET-MAD searched, at 0 K with static nuclei. One-shot HSE06 is HSE06's energy and levels on r²SCAN+rVV10's orbitals, without self-consistency. The crystals' ionisation energies in HSE06, one-shot or self-consistent, against 9 from photoemission on oxides and GaN: 7% off on average (our mark is 10%), and 3 are too large in size; the changes between them are 71% off (mark 50%), and 24 of 27 go the right way. This missed our marks. A search with twice the effort, from another seed, found a lower form, by over 0.02 J/m², in 3 of 34 films with an ending or moved ions that keep their phase. The largest gain was 0.09 J/m², or 8% of their mean surface energy. The records give the forms so found, but a film with no such start may have missed as much. With hydrogen on the faces, the levels depend on which of several nearly tied arrangements is lowest. In 33 of our first 94 watered films with several forms, those within 0.1 eV of each other differed by over 0.5 eV in the vacuum's step, and by up to 1.9 eV, or 30% of an ionisation energy. One-shot gaps are wider than self-consistent ones by 10% in TiO2, 32% in CeO2, and within 5% of them in our other compounds that had both."}, {"for": ["2 × (O replaced by 2 F) on each face"], "about": "Single points, in VASP unless another code is named, on r²SCAN+rVV10 structures that the learned potential PET-MAD searched, at 0 K with static nuclei. One-shot HSE06 is HSE06's energy and levels on r²SCAN+rVV10's orbitals, without self-consistency. The crystals' ionisation energies in HSE06, one-shot or self-consistent, against 9 from photoemission on oxides and GaN: 7% off on average (our mark is 10%), and 3 are too large in size; the changes between them are 71% off (mark 50%), and 24 of 27 go the right way. This missed our marks. A search with twice the effort, from another seed, found a lower form, by over 0.02 J/m², in 3 of 34 films with an ending or moved ions that keep their phase. The largest gain was 0.09 J/m², or 8% of their mean surface energy. The records give the forms so found, but a film with no such start may have missed as much. One-shot gaps are wider than self-consistent ones by 10% in TiO2, 32% in CeO2, and within 5% of them in our other compounds that had both."}], "members": [{"member": "bare", "note": "A film that we count as having left this phase is 0.48 J/m² lower in r²SCAN+rVV10. Any faces with which it leaves its phase are passed over, so its faces needn't be those that it has at other thicknesses.", "r²SCAN+rVV10": 8.13, "one-shot HSE06": 8.85, "HSE06": 8.88}, {"member": "2 × (H2O taken up) on each face", "note": "The bare film that its change counts from is only metastable, 0.48 J/m² over one that has left the phase, in r²SCAN+rVV10.", "r²SCAN+rVV10": 6.08, "one-shot HSE06": 6.8, "HSE06": 6.8}, {"member": "2 × (O replaced by 2 F) on each face", "note": "A film that we count as having left this phase is 0.16 J/m² lower in r²SCAN+rVV10. Any faces with which it leaves its phase are passed over, so its faces needn't be those that it has at other thicknesses. The bare film that its change counts from is only metastable, 0.48 J/m² over one that has left the phase, in r²SCAN+rVV10.", "r²SCAN+rVV10": 8.21, "one-shot HSE06": 8.93, "HSE06": 8.97}], "agreement": {"margin": 0.05, "all methods": {"on_each_member's_sign": {"agree": 3, "disagree": 0}, "on_each_pair's_order": {"agree": 3, "disagree": 0}}, "one-shot HSE06 against r²SCAN+rVV10": {"on_each_member's_sign": {"agree": 3, "disagree": 0}, "on_each_pair's_order": {"agree": 3, "disagree": 0}, "mean_difference": 0.72, "mean_absolute_difference_as_percent_of_the_mean_size": 9.6, "mean_absolute_difference_in_changes_between_members_as_percent_of_their_mean_size": 0.0}, "HSE06 against r²SCAN+rVV10": {"on_each_member's_sign": {"agree": 3, "disagree": 0}, "on_each_pair's_order": {"agree": 3, "disagree": 0}, "mean_difference": 0.743, "mean_absolute_difference_as_percent_of_the_mean_size": 9.9, "mean_absolute_difference_in_changes_between_members_as_percent_of_their_mean_size": 1.9}}}, {"quantity": "the mean surface stress, in N/m", "methods_and_checks": [{"for": ["bare"], "about": "Single points, in VASP unless another code is named, on r²SCAN+rVV10 structures that the learned potential PET-MAD searched, at 0 K with static nuclei. One-shot HSE06 is HSE06's energy and levels on r²SCAN+rVV10's orbitals, without self-consistency. It hasn't been checked against measurements. A search with twice the effort, from another seed, found a lower form, by over 0.02 J/m², in 0 of 40 bare films that keep their phase. The largest gain was 0.00 J/m², or 0% of their mean surface energy. The records give the forms so found, but a film with no such start may have missed as much."}, {"for": ["2 × (H2O taken up) on each face", "2 × (O replaced by 2 F) on each face"], "about": "Single points, in VASP unless another code is named, on r²SCAN+rVV10 structures that the learned potential PET-MAD searched, at 0 K with static nuclei. One-shot HSE06 is HSE06's energy and levels on r²SCAN+rVV10's orbitals, without self-consistency. It hasn't been checked against measurements. A search with twice the effort, from another seed, found a lower form, by over 0.02 J/m², in 3 of 34 films with an ending or moved ions that keep their phase. The largest gain was 0.09 J/m², or 8% of their mean surface energy. The records give the forms so found, but a film with no such start may have missed as much."}], "members": [{"member": "bare", "note": "A film that we count as having left this phase is 0.48 J/m² lower in r²SCAN+rVV10. Any faces with which it leaves its phase are passed over, so its faces needn't be those that it has at other thicknesses.", "r²SCAN+rVV10": 6.26}, {"member": "2 × (H2O taken up) on each face", "note": "The bare film that its change counts from is only metastable, 0.48 J/m² over one that has left the phase, in r²SCAN+rVV10.", "r²SCAN+rVV10": -0.22}, {"member": "2 × (O replaced by 2 F) on each face", "note": "A film that we count as having left this phase is 0.16 J/m² lower in r²SCAN+rVV10. Any faces with which it leaves its phase are passed over, so its faces needn't be those that it has at other thicknesses. The bare film that its change counts from is only metastable, 0.48 J/m² over one that has left the phase, in r²SCAN+rVV10.", "r²SCAN+rVV10": -2.14}]}]}